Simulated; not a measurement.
{"formula": "AgNiO(AsO4)", "space_group": "P-1", "property": "a calculation that gave no result", "of": {"calculation": "a fit to the energies of spin orders", "settings": {"transition": "Néel"}}, "method": {"name": "a fit to the energies of spin orders, for the crystal as relaxed in r²SCAN+U (U = 2.4 eV on Ni)", "program": "The DFT code for the ground state"}, "notes": ["The remaining notes are on the crystal's structure and ground state.", "r²SCAN+U can choose the wrong magnetic order, or give one to a crystal that really has none."], "caution": "The crystal's structure or ground state is in some doubt; see the notes after the results.", "structure": {"cell": {"a": 5.02, "b": 6.524, "c": 6.723, "alpha": 109.74, "beta": 99.63, "gamma": 105.07}, "sites": [["Ag", "2i", 0.107, 0.0437, 0.2701], ["Ni", "2i", 0.3383, 0.7519, 0.8725], ["As", "2i", 0.3264, 0.6044, 0.3062], ["O", "2i", 0.0612, 0.3733, 0.3008], ["O", "2i", 0.186, 0.7241, 0.1451], ["O", "2i", 0.2901, 0.0449, 0.9511], ["O", "2i", 0.3946, 0.459, 0.7708], ["O", "2i", 0.4433, 0.7982, 0.5741]], "relaxed_in": "r²SCAN+U (U = 2.4 eV on Ni)", "starting_structure": "a calculated one from the Open Quantum Materials Database"}, "ground_state": {"method": "r²SCAN+U", "program": "dft", "energy_above_hull_meV_per_atom": 120, "magnetic_order": "antiferromagnetic"}, "notes_on_the_results": {"notes": ["The calculation in r²SCAN+U (U = 2.4 eV on Ni) gave no ordering temperature. The couplings were to be fitted to the energies of collinear orders. 15 runs were made, in cells of up to 32 atoms, of which 7 are left out, for moments that changed their sizes or directions. The k-meshes have 48 to 96 points. That leaves too few to fix the couplings, so there are no values. Spins that turn over or change size with their order don't follow a Heisenberg model.", "The remaining notes are on the crystal's structure and ground state.", "The crystal has moments on Ag, which has no U, and in our tests on such compounds the gap in r²SCAN+U was typically a third of HSE06's."]}, "run_times": {"this_calculation": ["r²SCAN+U single point, 15 runs (spin-polarised): from 18 s (16 atoms, 96 k-points) to 32 s (32 atoms, 60 k-points) on 16 vCPUs (AMD EPYC), summing to 6.2 min."]}}